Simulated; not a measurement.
{"formula": "YPdSb", "space_group": "F-43m", "property": "Pockels effect", "method": {"name": "r²SCAN perturbation theory for χ⁽²⁾, the Raman tensors, the Born charges and the vibrations at Γ, in a clamped cell at 0 K and at low optical frequency", "program": "The DFT code, with our own scripts for combining those by Veithen, Gonze and Ghosez's formula", "known_error": "The error of these figures isn't known, since our tests against measurement counted no such run."}, "notes": ["A direction in square brackets is a lattice vector's.", "The values leave out spin–orbit coupling."], "caution": "Some of these results are doubtful; see the notes after them.", "values": {"largest_r_pm_per_V": null, "largest_n3r_pm_per_V": null, "largest_n3r_over_the_permittivity_along_the_field_pm_per_V": null}, "structure": {"cell": {"a": 6.575}, "sites": [["Y", "4a", 0, 0, 0], ["Pd", "4c", 0.25, 0.25, 0.25], ["Sb", "4b", 0.5, 0.5, 0.5]], "relaxed_in": "r²SCAN", "starting_structure": "a calculated one from the Materials Project"}, "ground_state": {"method": "r²SCAN", "program": "dft", "energy_above_hull_meV_per_atom": 0, "magnetic_order": "none"}, "notes_on_the_results": {"notes": ["This run failed a check, so its figures are only in these notes, as calculated, and aren't given as values. In r²SCAN the gap is only 0.29 eV, under our limit of 0.3 eV, below which a response of third order may be far off.", "The electrons' response keeps r²SCAN's own gap, which is about 0.3 eV on its k-mesh, though a mesh can miss the band edges. The cell is clamped, as above its acoustic resonances, so the part that a piezoelectric strain adds is left out.", "r in pm/V, with its electrons' and its ions' parts in brackets, and x, y and z along a, b and c: r₄₁ = +4.06 (+4.52, −0.45), and symmetry gives the rest.", "The largest coefficient for any polarisation of the light and direction of the field is 4.69 pm/V, for light polarised along [111] and a field along [111]. The clamped permittivity along that field is 18.0.", "Of that coefficient, taken as positive, the electrons give +5.22 pm/V and the ions −0.53. The ions' largest part comes from the vibration at 142 cm⁻¹ (−0.50 pm/V, with its kinetic energy 51% on Pd and 48% on Sb).", "The electrons' refractive index n at low frequency is 3.961. A field E changes the refractive index n by −n³rE/2.", "The product n³r reaches 291 pm/V, for about the same light and field as r.", "The ratio of n³r to the clamped permittivity along the field reaches 16.2 pm/V, for about the same light and field as r.", "The remaining notes are on the crystal's structure and ground state.", "Without spin–orbit coupling, a narrow gap in r²SCAN of a compound of Sb, Te, Hg or Tl can be too wide as well as too narrow."]}, "run_times": {"this_property": ["r²SCAN DFPT Raman tensors and χ⁽²⁾ with their ground state (3 atoms, 5×5×5 k-mesh, 9×9×9 k-mesh for the density and further k-points of its own for the field's response): 2.0 min on 16 vCPUs (AMD EPYC).", "r²SCAN DFPT Γ-point phonons, permittivity and Born charges with their ground state (3 atoms, 7×7×7 k-mesh, further k-points of its own for the field's response): 26 s on 4 vCPUs (AMD EPYC).", "Together these used 34 vCPU-minutes."]}}